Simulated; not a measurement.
{"property": "how strain changes a hop's barrier", "host": "bcc Nb", "formula": "Nb", "defect": "an interstitial O", "symbol": "O_i", "method": "Plane-wave PAW DFT, in a supercell of 128 sites with 4×4×4 k-points, Methfessel–Paxton smearing of 0.2 eV and the defect's own symmetry, at 0 K and without vibrations, dispersion or spin–orbit coupling. The starts are the lowest form and the highest saddle of the lowest path for long-range travel that a search with elastic bands had found in r²SCAN, without strain and with an older build. PBEsol relaxed the atoms to 0.005 eV/Å without strain, and to 0.01 at each strain of the series. The saddle, to twice those forces, came from a minimum-mode search on 2×2×2 k-points that tested its curvature and order once but not its ends, and was mostly followed by relaxations across that mode and our own Newton steps along it. r²SCAN and RPBE each moved the atoms again, without strain. Each method has its own lattice and elastic constants, and its cutoff's middle is 510 eV in PBEsol, 570 eV in r²SCAN and 510 eV in RPBE. Each relaxed cell was searched for lower electronic states of that symmetry. A strained one starts from the unstrained structure and magnetic order, so another form may come lower under strain. Dipoles come from the stress less the perfect supercell's, averaged over the defect's own symmetry.", "known_error": "This kind missed its check against measurements. The main methods missed five measured migration volumes, all small and four of them in metals, by 93% of their mean size on average, and one in its sign. PBEsol came within 15% on average of ten activation volumes of diffusion in Cu, Ag, Au and Al, but those are mostly the vacancy's formation. Five interstitials' anisotropies at rest in bcc metals came within 4% on average, though four were measured only as one range. No compound or saddle's anisotropy was checked. The k-mesh suits the barrier and the migration volume, in which its error mostly cancels, but is coarse for each state's own relaxation volume and dipole. ", "definitions": "Strain and stress are positive in tension. The conventional cell's a lies along x and its b in the plane of x and y, and tensors are listed as xx, yy, zz, yz, xz and xy. The elastic dipole is minus the formation energy's slope in the strain, with the atoms' chemical potentials fixed. The relaxation volume is that energy's slope in the pressure, where 1 Å³ is 6.24 meV/GPa. It's the crystal's change of volume at a fixed number of sites. An atom's listed neighbours are only its nearest, and may leave out bonds that are over about a tenth longer. The barrier is the saddle's energy over the lowest form's, which needn't lie beside it, and leaves out the defect's formation. The migration dipole is the saddle's less the mean over the lowest form's orientations, and a positive migration volume means that pressure raises the barrier. Under biaxial strain the crystal is a film on the named plane with a free face, and under uniaxial stress a bar along the named direction with free sides, both by linear elasticity. Slopes are for the printed orientation under each equivalent plane or direction. The series takes at each sign the one that lowers the energy most, as if the defect could turn, and does so for the form and the saddle separately, so it gives the easiest copy of this hop, which needn't be enough for long-range travel. The barrier's slopes hold only while a strain splits the lowest form's orientations by less than kT.", "notes": ["PBEsol's C44 for niobium is about half the measured one.", "The test that the saddle is of first order didn't settle."], "host_crystal": {"space_group": "Im-3m", "a_b_c_Å": {"PBEsol": [3.271, 3.271, 3.271], "r²SCAN": [3.303, 3.303, 3.303], "RPBE": [3.329, 3.329, 3.329]}, "volume_per_atom_Å3": {"PBEsol": 17.51, "r²SCAN": 18.02, "RPBE": 18.44}, "bulk_modulus_GPa": {"PBEsol": 182, "r²SCAN": 175, "RPBE": 163}, "elastic_constants_in_PBEsol_GPa": {"C11": 265, "C12": 141, "C44": 15}}, "lowest_form": {"structure_in_PBEsol": {"point_group_within_0.04_Å": "4/mmm", "in_words": "One O lies between the sites, with 2 Nb at 2.03 Å and 4 Nb at 2.24 Å. The host's other largest moves are Nb by 0.40 Å and Nb by 0.40 Å.", "nearest_atoms_Å": ["O 0.00 0.00 0.00", "Nb 0.00 2.03 0.00", "Nb 0.00 -2.03 0.00", "Nb 1.59 0.00 1.59", "Nb -1.59 0.00 1.59", "Nb -1.59 0.00 -1.59", "Nb 1.59 0.00 -1.59"]}, "Bader_charges_and_volumes_in_PBEsol": "O -1.34 e and 8.6 Å³", "elastic_dipole_eV": {"PBEsol": [5.9, 14.4, 5.9, 0.0, 0.0, 0.0], "r²SCAN": [6.0, 13.4, 6.0, 0.0, 0.0, 0.0], "RPBE": [5.6, 12.8, 5.6, 0.0, 0.0, 0.0]}, "relaxation_volume_Å3": {"PBEsol": 7.7, "r²SCAN": 7.7, "RPBE": 7.8}}, "saddle": {"structure_in_PBEsol": {"point_group_within_0.04_Å": "-42m", "in_words": "One O lies between the sites, with 4 Nb at 2.02 Å.", "nearest_atoms_Å": ["O 0.00 0.00 0.00", "Nb -1.82 0.00 -0.88", "Nb 0.00 1.82 0.88", "Nb 0.00 -1.82 0.88", "Nb 1.82 0.00 -0.88"]}, "Bader_charges_and_volumes_in_PBEsol": "O -1.30 e and 9.0 Å³", "elastic_dipole_eV": {"PBEsol": [13.2, 13.2, 9.4, 0.0, 0.0, 0.0], "r²SCAN": [13.2, 13.2, 9.1, 0.0, 0.0, 0.0], "RPBE": [12.4, 12.4, 9.1, 0.0, 0.0, 0.0]}, "relaxation_volume_Å3": {"PBEsol": 10.5, "r²SCAN": 10.9, "RPBE": 11.1}}, "hop": {"largest_moves_between_its_ends": "O by (0.0, 0.0, -1.6) Å", "barrier_eV": {"PBEsol": 1.08, "r²SCAN": 1.11, "RPBE": 0.93}, "migration_dipole_eV": {"PBEsol": [4.4, 4.4, 0.7, 0.0, 0.0, 0.0], "r²SCAN": [4.8, 4.8, 0.7, 0.0, 0.0, 0.0], "RPBE": [4.4, 4.4, 1.1, 0.0, 0.0, 0.0]}, "migration_volume_Å3": {"PBEsol": 2.8, "r²SCAN": 3.1, "RPBE": 3.2}, "slopes_of_the_barrier": {"meV_per_%_of_biaxial_strain": {"(1 1 0), (1 -1 0)": {"PBEsol": 16, "r²SCAN": 19, "RPBE": 10}, "(1 0 -1), (1 0 1), (0 1 -1), (0 1 1)": {"PBEsol": -31, "r²SCAN": -33, "RPBE": -31}}, "meV_per_%_of_strain_under_uniaxial_stress": {"[1 0 0], [0 1 0]": {"PBEsol": -27, "r²SCAN": -29, "RPBE": -25}, "[0 0 1]": {"PBEsol": 24, "r²SCAN": 27, "RPBE": 20}}}, "classical_rates_with_an_assumed_prefactor_of_1e13_per_s": {"at_400_°C": {"log10_of_hops_per_s": {"PBEsol": 4.9, "r²SCAN": 4.7, "RPBE": 6.0}, "factor_at_1_GPa_of_pressure": {"PBEsol": 0.74, "r²SCAN": 0.71, "RPBE": 0.71}, "range_of_the_methods_in_decades": 1.3}}}, "agreement_of_the_methods": "Each of the defect's volumes and slopes has 3 methods. Of the 7 that aren't close to zero, they agree on every sign, and their range is a median 14% of the largest size.", "series_in_PBEsol": {"hydrostatic_pressure": {"volume_change_%": [-1.5, 0.0, 1.5], "pressure_GPa": [2.82, 0.0, -2.65], "lowest_form": {"mean_distance_from_O_to_its_6_nearest_Nb_Å": [2.164, 2.173, 2.182]}, "saddle": {"mean_distance_from_O_to_its_4_nearest_Nb_Å": [2.013, 2.019, 2.025]}, "barrier_eV": [1.124, 1.077, 1.029]}, "biaxial_strain_on_(1 1 0)_unless_another_is_named": {"strain_%": [-2.0, -1.0, 0.0, 1.0, 2.0], "stress_GPa": [-2.98, -1.47, 0.0, 1.09, 1.8], "volume_change_per_unit_strain": 0.49, "lowest_form": {"plane": ["(1 1 0)", "(1 1 0)", null, "(1 0 -1)", "(1 0 -1)"], "mean_distance_from_O_to_its_6_nearest_Nb_Å": [2.164, 2.168, 2.173, 2.173, 2.173]}, "saddle": {"plane": ["(1 1 0)", "(1 1 0)", null, "(1 0 -1)", "(1 0 -1)"], "mean_distance_from_O_to_its_4_nearest_Nb_Å": [2.025, 2.022, 2.019, 2.024, 2.029]}, "barrier_eV": [1.118, 1.096, 1.077, 1.118, 1.144]}, "uniaxial_stress_along_[1 0 0]_unless_another_is_named": {"strain_%": [-1.0, 0.0, 1.0], "stress_GPa": [-1.64, 0.0, 1.69], "volume_change_per_unit_strain": 0.3, "lowest_form": {"direction": ["[1 0 0]", null, "[0 1 0]"], "mean_distance_from_O_to_its_6_nearest_Nb_Å": [2.17, 2.173, 2.172]}, "saddle": {"direction": ["[0 0 1]", null, "[1 0 0]"], "mean_distance_from_O_to_its_4_nearest_Nb_Å": [2.023, 2.019, 2.023]}, "barrier_eV": [1.09, 1.077, 1.129]}}, "run_times": ["PBEsol relaxation and search for lower states of the perfect supercell, in the DFT code (128 atoms): 80 s on 32 vCPUs (Intel Xeon).", "PBEsol relaxation and search for lower states, in the DFT code (129 atoms): 554 s on 32 vCPUs (Intel Xeon).", "PBEsol relaxations and searches for lower states under strain of the perfect supercell, in the DFT code, 6 runs (128 atoms): 226 to 1,655 s each on 32 vCPUs (Intel Xeon).", "PBEsol relaxations and searches for lower states under strain, in the DFT code, 3 runs (129 atoms): 432 to 1,359 s each on 32 vCPUs (AMD EPYC, Intel Xeon).", "PBEsol saddle search, in the DFT code (129 atoms): 792 s on 32 vCPUs (AMD EPYC).", "PBEsol saddle search and search for lower states, in the DFT code (129 atoms): 331 s on 32 vCPUs (Intel Xeon).", "PBEsol saddle searches and searches for lower states under strain, in the DFT code, 3 runs (129 atoms): 690 to 2,889 s each on 32 vCPUs (Intel Xeon).", "r²SCAN relaxation and search for lower states of the perfect supercell, in the DFT code (128 atoms): 117 s on 32 vCPUs (AMD EPYC).", "r²SCAN relaxation and search for lower states, in the DFT code (129 atoms): 697 s on 32 vCPUs (Intel Xeon).", "r²SCAN saddle search and search for lower states, in the DFT code (129 atoms): 467 s on 32 vCPUs (AMD EPYC).", "RPBE relaxation and search for lower states of the perfect supercell, in the DFT code (128 atoms): 92 s on 32 vCPUs (Intel Xeon).", "RPBE relaxation and search for lower states, in the DFT code (129 atoms): 515 s on 32 vCPUs (Intel Xeon).", "RPBE saddle search and search for lower states, in the DFT code (129 atoms): 415 s on 32 vCPUs (Intel Xeon)."]}